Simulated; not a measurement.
{"material": "HfO2, as a (101) film at -1% biaxial strain", "wanted": "its permittivity, stiffness and piezoelectric constants", "series": ["HfO2, in a cell of 32 formula units, as a film at -1% strain: the film's plane changes", "Fluorite oxides, in a cell of 32 formula units, as a (101) film at -1% strain: the host changes", "HfO2, in a cell of 32 formula units, as a (101) film: the strain changes"], "method": "Plane-wave PAW DFT in our DFT code, at 0 K, in a neutral periodic cell of 32 formula units, Hf32O64, with a smooth cutoff centred at 570 eV (510 in HSE06). Structures were searched with the learned potential PET-MAD, and relaxed on the forces of r²SCAN+rVV10. The film is a bulk cell with no surfaces, whose plane is held at this strain from the same composition's stress-free polar phase (positive is tensile). It can stretch and shear out of that plane. The other phases are clamped to that plane, each in the lowest of the orientations that fit it best. One that wasn't found may last in an orientation that fits less well. Values in r²SCAN, PBEsol and LDA are each relaxed again in that functional, on its own lattice. Gaps are between the last filled and the first empty level on four k-points that include Γ, after a search for lower electronic states, and HSE06's are on the r²SCAN+rVV10 structures. Optical permittivities and Born charges are by perturbation theory, on k-points that our DFT code refines. The ions' harmonic response, the stiffness and the Berry phases are by finite differences on the k-point (¼, ¼, ¼).", "definitions": "Permittivities are relative and at fixed strain, stiffnesses are at fixed field, and piezoelectric constants are the proper ones. All are those of one domain, with no part from moving walls, hopping defects or a change of phase. Axes 1, 2 and 3 are x, y and z, which lie along or near each cell's a, b and c. In the polar phase a is the long axis, and c points along the polarisation as counted from the fluorite structure. The tetragonal phase has a cell like the fluorite's, and its fourfold axis is that of its largest shift, which is usually a. d33f is along the normal of the film, with the plane across it clamped. A mean is a third of the trace. Stiffnesses are the slopes of the stress in the strained state, and C13 is that of σ3. The effective polar frequency is that at which one vibration with all the Born charges' strength would give the ions' part of the permittivity. The shifts are means along axis 3, for a field or a strain along it, and linearity is tested only there. Coordinations are Hoppe's effective ones.", "known_errors": ["Mean errors of r²SCAN+rVV10 against measurements at room temperature, with marks that were set beforehand: monoclinic and polar fluorites' static permittivity, 17% on 4 values (mark 25%); bulk yttria-stabilised zirconia's static permittivity, 21% on 4 values (mark 20%) and 44% on 1 change with doping, which misses; doped tetragonal and cubic films' static permittivity, 41% on 6 values (mark 25%), which misses; yttria-stabilised zirconia's optical permittivity, 9% on 1 value (mark 10%).", "For HfO2 and its alloys alone, the sizes were off by these amounts: static permittivity −31 to +145% (8 values).", "For ZrO2 and its alloys alone, the sizes were off by these amounts: static permittivity −11 to +27% (6 values); optical permittivity +9% (1 value).", "Laboratories differ by up to about half on these permittivities. Stiffnesses, piezoelectric constants, strained films and uncompensated vacancies weren't checked against measurements.", "Against denser k-meshes, in one or two doped cells, the semilocal permittivities, stiffnesses and e33 moved by 0.2% at most, and the shears' e by under 2%, but the one k-point splits tetragonal HfO2's two equal principal values by up to 6%.", "In 16 polar cells VASP, along our DFT code's patterns of shifts, differed on average by 2.9% in the ions' part of ε33, 3.7% in e33 and 0.6% in C33.", "In 3 doped hafnias, the standard deviation between two or three quasi-random arrangements was 0 to 2% in the monoclinic phase's mean static permittivity, 1 to 5% in the polar one's, 18 to 39% in the tetragonal one's and 7 to 43% in e33.", "In 5 doped zirconias, the standard deviation between two or three quasi-random arrangements was 0 to 1% in the monoclinic phase's mean static permittivity, 1 to 10% in the polar one's, 2 to 7% in the tetragonal one's and 3 to 32% in e33."], "doubts": ["Some of these results are doubtful; see the notes after them."], "phases": {"polar orthorhombic (Pca2₁)": {"mean_static_permittivity": {"r²SCAN+rVV10": 20.4, "r²SCAN": 21.0, "PBEsol": 21.6, "LDA": 20.5}, "static_permittivity_normal_to_the_film": {"r²SCAN+rVV10": 20.2, "r²SCAN": 20.8, "PBEsol": 21.3, "LDA": 20.1}, "static_permittivity_11_22_33": {"r²SCAN+rVV10": [18.4, 21.6, 21.0], "r²SCAN": [18.9, 22.4, 21.7], "PBEsol": [19.6, 23.4, 21.9], "LDA": [18.7, 22.3, 20.6]}, "mean_optical_permittivity": {"r²SCAN+rVV10": 4.74, "r²SCAN": 4.71, "PBEsol": 5.14, "LDA": 5.17}, "e33_C_per_m2": {"r²SCAN+rVV10": -1.5, "r²SCAN": -1.36, "PBEsol": -1.44, "LDA": -1.59}, "e31_C_per_m2": {"r²SCAN+rVV10": -1.45, "r²SCAN": -1.69, "PBEsol": -1.43, "LDA": -1.19}, "e32_C_per_m2": {"r²SCAN+rVV10": -1.57, "r²SCAN": -1.56, "PBEsol": -1.52, "LDA": -1.48}, "e15_C_per_m2": {"r²SCAN+rVV10": -0.22, "r²SCAN": -0.27, "PBEsol": -0.21, "LDA": -0.15}, "e24_C_per_m2": {"r²SCAN+rVV10": 0.63, "r²SCAN": 0.63, "PBEsol": 0.67, "LDA": 0.7}, "d33f_pm_per_V": {"r²SCAN+rVV10": -3.98, "r²SCAN": -4.5, "PBEsol": -4.07, "LDA": -3.47}, "C11_C22_C33_GPa": {"r²SCAN+rVV10": [436, 418, 410], "r²SCAN": [415, 418, 415], "PBEsol": [416, 398, 393], "LDA": [454, 417, 405]}, "C23_C13_C12_GPa": {"r²SCAN+rVV10": [139, 130, 176], "r²SCAN": [139, 122, 165], "PBEsol": [136, 128, 170], "LDA": [145, 146, 190]}, "C44_C55_C66_GPa": {"r²SCAN+rVV10": [103, 105, 150], "r²SCAN": [101, 99, 145], "PBEsol": [95, 98, 141], "LDA": [100, 108, 151]}, "gap_eV": {"r²SCAN+rVV10": 4.99, "r²SCAN": 4.99, "PBEsol": 4.38, "LDA": 4.37, "HSE06": 6.15}, "lattice_constants_A": {"r²SCAN+rVV10": [5.229, 4.968, 5.039], "r²SCAN": [5.244, 4.98, 5.056], "PBEsol": [5.227, 4.968, 5.038], "LDA": [5.182, 4.928, 4.992]}, "what_explains_them_in_r²SCAN+rVV10": {"angles_deg": [90.0, 88.9, 90.0], "volume_per_cation_site_A3": 32.72, "density_g_per_cm3": 10.681, "by_element": {"Hf": {"coordination": 6.8, "bond_A": 2.125, "bader_charge_e": 2.73, "mean_born_charge_e": 5.2, "shift_against_O_pm_per_MV_per_cm": 0.65, "shift_against_O_pm_per_percent_of_strain": -1.07}, "O": {"coordination": 3.4, "bond_A": 2.123, "bader_charge_e": -1.36, "mean_born_charge_e": -2.6}}, "mean_stress_in_the_plane_GPa": -4.2, "anions'_mean_polar_shift_A": 0.294, "effective_polar_frequency_per_cm": 319, "ions'_part_of_the_permittivity_33": {"linear": 16.4, "between fields of ±1 MV/cm": 16.4}, "with_the_ions_clamped": {"e33_C_per_m2": 0.63, "C33_GPa": 462}, "ions'_part_of_e33_C_per_m2": {"linear": -2.13, "between strains of ±0.5%": -2.14}}}, "tetragonal (P4₂/nmc)": {"orientation": "It has its fourfold axis at about 45° to the film's normal.", "mean_static_permittivity": {"r²SCAN+rVV10": 59.3, "r²SCAN": 78.0, "PBEsol": 64.0, "LDA": 47.3}, "static_permittivity_normal_to_the_film": {"r²SCAN+rVV10": 55.6, "r²SCAN": 73.8, "PBEsol": 60.3, "LDA": 44.2}, "static_permittivity's_principal_values": {"r²SCAN+rVV10": [16.6, 73.1, 88.1], "r²SCAN": [16.5, 95.9, 121.6], "PBEsol": [17.8, 78.1, 96.1], "LDA": [18.0, 57.3, 66.7]}, "mean_optical_permittivity": {"r²SCAN+rVV10": 4.77, "r²SCAN": 4.74, "PBEsol": 5.18, "LDA": 5.22}, "gap_eV": {"r²SCAN+rVV10": 5.19, "r²SCAN": 5.25, "PBEsol": 4.54, "LDA": 4.43, "HSE06": 6.35}, "lattice_constants_A": {"r²SCAN+rVV10": [5.063, 4.968, 5.186], "r²SCAN": [5.076, 4.98, 5.213], "PBEsol": [5.062, 4.968, 5.179], "LDA": [5.02, 4.928, 5.113]}, "share_of_Hf_and_Zr_with_eight_bonds_of_those_that_vacancies_allow": {"r²SCAN+rVV10": 1.0, "r²SCAN": 1.0, "PBEsol": 1.0, "LDA": 1.0}, "what_explains_them_in_r²SCAN+rVV10": {"angles_deg": [90.0, 89.2, 90.0], "volume_per_cation_site_A3": 32.61, "density_g_per_cm3": 10.719, "by_element": {"Hf": {"coordination": 6.6, "bond_A": 2.133, "bader_charge_e": 2.74, "mean_born_charge_e": 5.28, "shift_against_O_pm_per_MV_per_cm": 0.46}, "O": {"coordination": 3.3, "bond_A": 2.133, "bader_charge_e": -1.37, "mean_born_charge_e": -2.64}}, "mean_stress_in_the_plane_GPa": -4.3, "anions'_mean_tetragonal_shift_along_a_b_c_A": [0.0, 0.0, 0.26], "effective_polar_frequency_per_cm": 172, "ions'_part_of_the_permittivity_33": {"linear": 12.4, "between fields of ±1 MV/cm": 12.4}}}, "monoclinic (P2₁/c)": {"orientation": "It has its long axis (when stress-free) at about 45° to the film's normal, its twofold axis in the film's plane and the normal within its acute angle.", "mean_static_permittivity": {"r²SCAN+rVV10": 48.2, "r²SCAN": 54.1, "PBEsol": 42.0, "LDA": 31.0}, "static_permittivity_normal_to_the_film": {"r²SCAN+rVV10": 31.0, "r²SCAN": 31.2, "PBEsol": 28.6, "LDA": 24.0}, "static_permittivity's_principal_values": {"r²SCAN+rVV10": [15.7, 26.2, 102.8], "r²SCAN": [16.2, 27.8, 118.4], "PBEsol": [16.6, 27.1, 82.4], "LDA": [15.8, 24.2, 52.9]}, "mean_optical_permittivity": {"r²SCAN+rVV10": 4.54, "r²SCAN": 4.51, "PBEsol": 4.93, "LDA": 4.96}, "gap_eV": {"r²SCAN+rVV10": 5.21, "r²SCAN": 5.21, "PBEsol": 4.56, "LDA": 4.54, "HSE06": 6.37}, "lattice_constants_A": {"r²SCAN+rVV10": [5.158, 4.968, 5.483], "r²SCAN": [5.168, 4.98, 5.51], "PBEsol": [5.158, 4.968, 5.483], "LDA": [5.121, 4.928, 5.421]}, "what_explains_them_in_r²SCAN+rVV10": {"angles_deg": [90.0, 85.0, 90.0], "volume_per_cation_site_A3": 34.99, "density_g_per_cm3": 9.988, "by_element": {"Hf": {"coordination": 6.0, "bond_A": 2.1, "bader_charge_e": 2.73, "mean_born_charge_e": 5.25, "shift_against_O_pm_per_MV_per_cm": 0.81}, "O": {"coordination": 3.1, "bond_A": 2.104, "bader_charge_e": -1.37, "mean_born_charge_e": -2.62}}, "mean_stress_in_the_plane_GPa": 1.0, "effective_polar_frequency_per_cm": 189, "ions'_part_of_the_permittivity_33": {"linear": 20.7, "between fields of ±1 MV/cm": 20.9}}}}, "changes": {"from": "HfO2, as a (101) film at 0% biaxial strain", "the polar phase's static permittivity normal to the film": {"r²SCAN+rVV10": 0.2, "r²SCAN": 0.2, "PBEsol": 0.2, "LDA": 0.2, "methods_agree_on_the_sign": "too close to tell"}, "the polar phase's e33, in C/m²": {"r²SCAN+rVV10": -0.1, "r²SCAN": -0.09, "PBEsol": -0.1, "LDA": -0.12, "methods_agree_on_the_sign": "yes"}, "the polar phase's d33 with its plane clamped, in pm/V": {"r²SCAN+rVV10": -0.64, "r²SCAN": -0.77, "PBEsol": -0.67, "LDA": -0.55, "methods_agree_on_the_sign": "yes"}, "the tetragonal phase's static permittivity normal to the film, with its fourfold axis at about 45° to the film's normal": {"r²SCAN+rVV10": -5.5, "r²SCAN": -13.1, "PBEsol": -5.1, "LDA": -1.3, "methods_agree_on_the_sign": "yes"}, "the monoclinic phase's static permittivity normal to the film, with its long axis (when stress-free) at about 45° to the film's normal, its twofold axis in the film's plane and the normal within its acute angle": {"r²SCAN+rVV10": -98.8, "r²SCAN": 0.5, "PBEsol": -59.5, "LDA": -24.8, "methods_agree_on_the_sign": "no", "note": "In at least one method the other case's monoclinic cell is far from its pure phase."}}, "r²SCAN+rVV10_structure_of_the_polar_phase": {"cell_A": [[10.458, 0.0, 0.092], [0.0, 9.937, 0.0], [0.1, 0.0, 10.078]], "fractional_positions": {"Hf": "0.9834 0.9912 0.9998; 0.9834 0.9912 0.4998; 0.0166 0.7596 0.7502; 0.0166 0.7596 0.2502; 0.9834 0.4912 0.9998; 0.9834 0.4912 0.4998; 0.0166 0.2596 0.7502; 0.0166 0.2596 0.2502; 0.7667 0.9904 0.7502; 0.7667 0.9904 0.2502; 0.7334 0.7588 0.9998; 0.7334 0.7588 0.4998; 0.7667 0.4904 0.7502; 0.7667 0.4904 0.2502; 0.7334 0.2588 0.9998; 0.7334 0.2588 0.4998; 0.4834 0.9912 0.9998; 0.4834 0.9912 0.4998; 0.5166 0.7596 0.7502; 0.5166 0.7596 0.2502; 0.4834 0.4912 0.9998; 0.4834 0.4912 0.4998; 0.5166 0.2596 0.7502; 0.5166 0.2596 0.2502; 0.2667 0.9904 0.7502; 0.2667 0.9904 0.2502; 0.2334 0.7588 0.9998; 0.2334 0.7588 0.4998; 0.2667 0.4904 0.7502; 0.2667 0.4904 0.2502; 0.2334 0.2588 0.9998; 0.2334 0.2588 0.4998", "O": "0.8683 0.8539 0.8752; 0.8824 0.8533 0.6251; 0.8683 0.8539 0.3752; 0.8824 0.8533 0.1251; 0.9348 0.5876 0.8165; 0.8146 0.5881 0.5668; 0.9348 0.5876 0.3165; 0.8146 0.5881 0.0668; 0.8683 0.3539 0.8752; 0.8824 0.3533 0.6251; 0.8683 0.3539 0.3752; 0.8824 0.3533 0.1251; 0.9348 0.0876 0.8165; 0.8146 0.0881 0.5668; 0.9348 0.0876 0.3165; 0.8146 0.0881 0.0668; 0.6183 0.8961 0.8752; 0.6325 0.8967 0.6251; 0.6183 0.8961 0.3752; 0.6325 0.8967 0.1251; 0.6847 0.6624 0.8164; 0.5645 0.6620 0.5668; 0.6847 0.6624 0.3164; 0.5645 0.6620 0.0668; 0.6183 0.3961 0.8752; 0.6325 0.3967 0.6251; 0.6183 0.3961 0.3752; 0.6325 0.3967 0.1251; 0.6847 0.1624 0.8164; 0.5645 0.1620 0.5668; 0.6847 0.1624 0.3164; 0.5645 0.1620 0.0668; 0.3683 0.8539 0.8752; 0.3824 0.8533 0.6251; 0.3683 0.8539 0.3752; 0.3824 0.8533 0.1251; 0.4348 0.5876 0.8165; 0.3146 0.5881 0.5668; 0.4348 0.5876 0.3165; 0.3146 0.5881 0.0668; 0.3683 0.3539 0.8752; 0.3824 0.3533 0.6251; 0.3683 0.3539 0.3752; 0.3824 0.3533 0.1251; 0.4348 0.0876 0.8165; 0.3146 0.0881 0.5668; 0.4348 0.0876 0.3165; 0.3146 0.0881 0.0668; 0.1183 0.8961 0.8752; 0.1325 0.8967 0.6251; 0.1183 0.8961 0.3752; 0.1325 0.8967 0.1251; 0.1847 0.6624 0.8164; 0.0645 0.6620 0.5668; 0.1847 0.6624 0.3164; 0.0645 0.6620 0.0668; 0.1183 0.3961 0.8752; 0.1325 0.3967 0.6251; 0.1183 0.3961 0.3752; 0.1325 0.3967 0.1251; 0.1847 0.1624 0.8164; 0.0645 0.1620 0.5668; 0.1847 0.1624 0.3164; 0.0645 0.1620 0.0668"}}, "notes_on_the_results": {"doubts": ["The methods disagree widely on the tetragonal phase's mean static permittivity: from 47.3 to 78.0.", "In every method the monoclinic cell lies 31 to 33% of the way from the pure phase to the tetragonal phase, so its permittivity can be far from an undistorted one's.", "The methods disagree widely on the monoclinic phase's mean static permittivity: from 31.0 to 54.1."]}, "run_times": ["one phase's search with PET-MAD, and its r²SCAN+rVV10 relaxations in our DFT code, 3 runs (96 atoms): 83 to 106 s each on 4 vCPUs (AMD EPYC).", "one phase's r²SCAN+rVV10 relaxations in our DFT code as a clamped film, with starts and steps from PET-MAD, 3 runs (96 atoms): 309 to 436 s each on 8 vCPUs (AMD EPYC, Intel Xeon).", "r²SCAN+rVV10 relaxations and responses to fields and strains, for 3 phases, in our DFT code (96 atoms): 3,190 s on 16 vCPUs (AMD EPYC).", "the phases relaxed again in r²SCAN, in our DFT code, with steps from PET-MAD (96 atoms): 611 s on 8 vCPUs (Intel Xeon).", "r²SCAN relaxations and responses to fields and strains, for 3 phases, in our DFT code (96 atoms): 2,512 s on 16 vCPUs (AMD EPYC).", "the phases relaxed again in PBEsol, in our DFT code, with steps from PET-MAD (96 atoms): 108 s on 8 vCPUs (AMD EPYC).", "PBEsol relaxations and responses to fields and strains, for 3 phases, in our DFT code (96 atoms): 2,155 s on 16 vCPUs (Intel Xeon).", "the phases relaxed again in LDA, in our DFT code, with steps from PET-MAD (96 atoms): 1,359 s on 8 vCPUs (Intel Xeon).", "LDA relaxations and responses to fields and strains, for 3 phases, in our DFT code (96 atoms): 1,791 s on 16 vCPUs (AMD EPYC).", "HSE06 single points in our DFT code, with a search for lower electronic states (96 atoms): 1,040 s on 16 vCPUs (AMD EPYC)."]}